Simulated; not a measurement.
{"formula": "BiMn2SnO6", "space_group": "P1", "property": "magnetic ground state among collinear orders", "method": {"name": "r²SCAN+U (U = 1.7 eV on Mn)", "program": "dft", "known_error": "On oxides and halides with a U in our tests, it told rightly whether a magnet has a net moment or is an antiferromagnet in 158 of 184, missed measured ordered moments by 0.3 μB on average, and gave an order to 10 of 11 that really have none. Its competing phases and elements may have used one too. Put on one zero, their energies agreed within 0.13 meV per atom in nine of ten, but about one magnetic run in fifty ended in another state."}, "notes": ["The moments are spins alone, and a site's is that within a sphere whose radius is about 0.4 of its atom's shortest bond.", "A label such as Mn1 counts that element's sites, in the structure's order.", "The values with spin–orbit coupling rest on a further run, with no atom moved and the spins started along c. All the others leave it out.", "In our tests on oxides, the gap in r²SCAN with a U missed measured ones by 0.5 eV on average, and was about as often too wide as too narrow."], "caution": "Some of these results are doubtful; see the notes after them.", "structure": {"cell": {"a": 5.32, "b": 5.429, "c": 5.789, "alpha": 62.41, "beta": 64.75, "gamma": 62.03}, "sites": [["Bi", "1a", 0, 0, 0], ["Mn", "1a", 0.2244, 0.1945, 0.365], ["Mn", "1a", 0.7335, 0.7233, 0.8119], ["Sn", "1a", 0.5241, 0.5103, 0.4439], ["O", "1a", 0.1409, 0.8136, 0.6074], ["O", "1a", 0.3429, 0.5351, 0.1721], ["O", "1a", 0.4327, 0.1198, 0.6206], ["O", "1a", 0.5811, 0.9032, 0.148], ["O", "1a", 0.7955, 0.4144, 0.6586], ["O", "1a", 0.9309, 0.3362, 0.1726]], "relaxed_in": "r²SCAN+U (U = 1.7 eV on Mn)", "starting_structure": "a calculated one from the Alexandria database"}, "values": {"magnetic_order": "antiferromagnetic", "kind_of_order_is_decided_in_this_method": true, "net_moment_μB_per_formula_unit": 0.0, "site_moments_μB": {"Mn1": [3.39, -3.39], "Mn2": [4.12, -4.12], "O4": [0.04, -0.04]}, "with_spin_orbit": {"sizes_of_spin_moments_μB": {"Mn": {"from": 3.39, "to": 4.12}}}, "without_it_on_the_same_k_points": {"sizes_of_spin_moments_μB": {"Mn": {"from": 3.39, "to": 4.12}}}, "list_of_orders": [{"order": "the ground state's order (spins opposed in none of the Mn1–Mn2 pairs at 3.73 Å, none at 3.80 Å, all at 3.98 Å, none at 4.11 Å and all at 4.22 Å)", "energy_meV_per_magnetic_atom": -12.4}, {"order": "spins opposed in all of the Mn1–Mn2 pairs at 3.73 Å, none at 3.80 Å, all at 3.98 Å, all at 4.11 Å and all at 4.22 Å", "energy_meV_per_magnetic_atom": -7.7}, {"order": "spins opposed in none of the Mn1–Mn2 pairs at 3.73 Å, all at 3.80 Å, all at 3.98 Å, none at 4.11 Å and all at 4.22 Å", "energy_meV_per_magnetic_atom": -2.8}, {"order": "spins opposed in none of the Mn1–Mn2 pairs at 3.73 Å, all at 3.80 Å, none at 3.98 Å, all at 4.11 Å and all at 4.22 Å", "energy_meV_per_magnetic_atom": -2.1}, {"order": "parallel spins", "energy_meV_per_magnetic_atom": 0}, {"order": "spins opposed in all of the Mn1–Mn2 pairs at 3.73 Å, all at 3.80 Å, all at 3.98 Å, all at 4.11 Å and all at 4.22 Å", "energy_meV_per_magnetic_atom": 3.7}]}, "ground_state": {"method": "r²SCAN+U", "program": "dft", "energy_above_hull_meV_per_atom": 84}, "notes_on_the_results": {"notes": ["By their coarse meshes of k-points, the list's energies can be several meV off.", "Spins are parallel out to 3.80 Å, and opposed in all of the Mn1–Mn2 pairs at 3.98 Å and in none at 4.11 Å. The spins form alternating (011) layers, 4.1 Å apart. The pairs that O bridges at over 140° are Mn–O–Mn at 4.11 Å (143°) and 4.15 Å (143°), all parallel; and Mn–O–Mn at 4.22 Å (146°), all opposed.", "This is the lowest state found from 16 collinear starts. The list's distances and energies, per Mn, are from rougher runs with fewer k-points, on the structure relaxed from parallel spins. With the full k-points, and relaxed only where that promised a gain, this state lies 12.4 meV per Mn below parallel spins. Relaxing this order promised next to no gain, so its structure is the one to which the parallel start relaxed. The list leaves out further states, from −2.0 up.", "The electrons with a U may settle in several states, and this is the lowest that a search found in this cell."]}}